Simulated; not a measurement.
{"formula": "Rb3Nb2AsSe11", "space_group": "Cc", "property": "relaxed structure and ground state", "method": {"name": "PBE+D3", "program": "dft", "in_general": "The crystal is relaxed with density functional theory in a plane-wave PAW code, using PBE+D3, with spin. That is PBE, a GGA functional, with the D3(BJ) correction for dispersion forces. DFT starts from a learned potential's guess (PET-MAD or PET-OMat) where that lies near the starting structure, and from the starting structure too where the guess goes far. A few collinear magnetic orders are tried wherever a moment survives, and the relaxation keeps the starting symmetry unless such an order lowers it. All this is at 0 K, for perfectly ordered crystals, without zero-point energy, spin–orbit coupling or a Hubbard U."}, "values": {"volume_Å3_per_atom": 28.45, "density_g_per_cm3": 4.76, "formation_energy_eV_per_atom": -0.72, "band_gap_eV": 1.13, "least_direct_gap_eV": 1.21, "magnetic_order": "none"}, "structure": {"cell": {"a": 14.986, "b": 13.174, "c": 9.929, "beta": 99.31}, "sites": [["Rb", "4a", 0, 0.0696, 0], ["Rb", "4a", 0.1101, 0.4213, 0.756], ["Rb", "4a", 0.2475, 0.0761, 0.6653], ["Nb", "4a", 0.1998, 0.2287, 0.2707], ["Nb", "4a", 0.3805, 0.2987, 0.0817], ["As", "4a", 0.4651, 0.1625, 0.8127], ["Se", "4a", 0.034, 0.1682, 0.6668], ["Se", "4a", 0.0865, 0.3133, 0.0781], ["Se", "4a", 0.1174, 0.3424, 0.432], ["Se", "4a", 0.1279, 0.0794, 0.3305], ["Se", "4a", 0.2039, 0.2078, 0.0083], ["Se", "4a", 0.2939, 0.4678, 0.0249], ["Se", "4a", 0.3045, 0.4065, 0.2518], ["Se", "4a", 0.331, 0.2518, 0.4789], ["Se", "4a", 0.3689, 0.1612, 0.2863], ["Se", "4a", 0.3947, 0.326, 0.8221], ["Se", "4a", 0.3881, 0.1023, 0.0017]], "relaxed_in": "PBE+D3", "starting_structure": "a measured one from the Crystallography Open Database", "before_relaxation": {"space_group": "Cc", "cell": {"a": 15.111, "b": 13.242, "c": 10.041, "beta": 99.77}, "sites": [["Rb", "4a", 0, 0.0679, 0], ["Rb", "4a", 0.1149, 0.4234, 0.7541], ["Rb", "4a", 0.2502, 0.0785, 0.6734], ["Nb", "4a", 0.2013, 0.2259, 0.2726], ["Nb", "4a", 0.3851, 0.2929, 0.0881], ["As", "4a", 0.4683, 0.157, 0.822], ["Se", "4a", 0.0344, 0.1689, 0.6731], ["Se", "4a", 0.0906, 0.3072, 0.0764], ["Se", "4a", 0.1208, 0.3407, 0.4305], ["Se", "4a", 0.131, 0.0796, 0.3308], ["Se", "4a", 0.2054, 0.2043, 0.0143], ["Se", "4a", 0.2986, 0.4602, 0.025], ["Se", "4a", 0.3064, 0.4039, 0.2467], ["Se", "4a", 0.3319, 0.2492, 0.4788], ["Se", "4a", 0.3697, 0.1599, 0.2932], ["Se", "4a", 0.3976, 0.3171, 0.8299], ["Se", "4a", 0.4001, 0.0993, 0.0108]]}}, "measured": ["Measured at an unlisted temperature: a = 15.111 Å, b = 13.242 Å, c = 10.041 Å and β = 99.77° (Do and Kanatzidis, Journal of Alloys and Compounds 381, 41, 2004; COD 1536471). The relaxed volume is 2.3% smaller. In the measured cell, the relaxed fractional coordinates put every atom within 0.15 Å of its measured place. One Se atom's nearest Se in the measured crystal lies at 2.37 Å, and in the relaxed one those two lie 2.43 Å apart. Either the calculation or the measurement may be at fault, since published coordinates are often much less sure than the cell."], "notes_on_the_results": {"notes": ["Relaxed Rb₃Nb₂AsSe₁₁: space group Cc, 34 atoms in the primitive cell, 28.45 Å³ per atom, 4.76 g/cm³", "Neighbours: Rb1 has 11 Se at 3.38 to 4.03 Å [1 more Se at 4.43 Å]. Rb2 and Rb3 have 10 Se at 3.32 to 4.12 Å and 1 As at 3.54 to 3.94 Å [more Se from 4.13 Å]. Nb1 has 7 Se at 2.36 to 2.84 Å [distorted NbSe₇ pentagonal bipyramid]. Nb2 has 7 Se at 2.36 to 2.89 Å [distorted NbSe₇ pentagonal bipyramid]. As has 3 Se (1 at 2.40, 1 at 2.41 and 1 at 2.49 Å) and 2 Rb at 3.54 and 3.94 Å. Se1 and Se4 have 1 Nb at 2.36 Å and 4 Rb at 3.32 to 3.67 Å. Se2 has 1 Se at 2.43 Å, 1 Nb at 2.59 Å (Se–Se–Nb 63°) and 3 Rb (1 at 3.50, 1 at 3.57 and 1 at 3.91 Å). Se3 has 1 As at 2.40 Å, 1 Nb at 2.64 Å (As–Se–Nb 101°) and 2 Rb at 3.40 and 3.56 Å. Se5 has 1 Se at 2.43 Å, 2 Nb at 2.63 and 2.89 Å and 4 Rb at 3.55 to 4.06 Å. Se6 and Se8 have 1 Se at 2.37 to 2.40 Å, 1 Nb at 2.59 to 2.63 Å (Se–Se–Nb 63 to 64°) and 2 Rb at 3.33 to 3.56 Å. Se7 and Se9 have 1 Se at 2.37 to 2.40 Å, 2 Nb at 2.61 to 2.84 Å and 2 Rb at 3.52 to 3.83 Å. Se10 and Se11 have 1 As at 2.41 to 2.49 Å, 1 Nb at 2.64 to 2.71 Å (As–Se–Nb 88 to 91°) and 3 Rb at 3.67 to 4.12 Å. The shortest Nb–Nb distance is 3.65 Å.", "Formation energy: −0.720 eV per atom, from bcc Rb (space group Im-3m), bcc Nb (space group Im-3m), grey As (space group R-3m) and trigonal Se (space group P3_121).", "Magnetism: no moments survive from a start with parallel spins.", "Band gap (PBE+D3): 1.13 eV, indirect, from Γ to a point near k = (0.87, 0.07, −0.53). The least direct gap is 1.21 eV, at a point near k = (0.68, 0.01, −0.57). Here k is in the reciprocal axes of the conventional cell."]}, "run_times": {"this_calculation": ["The learned potential PET-MAD, first guess at the structure, which DFT may not use (34 atoms): 11 s on 4 vCPUs (AMD EPYC).", "PBE+D3 single point, 2 runs (34 atoms): 23 s (48 k-points) and 27 s (12 k-points, spin-polarised) on 16 vCPUs.", "PBE+D3 relaxation (34 atoms, 12 k-points, 9 steps): 26 s on 16 vCPUs (AMD EPYC).", "PBE+D3 single point with band energies, 3 runs (34 atoms, 12 k-points): from 29 s (bands at 30 k-points) to 47 s (bands at 59 k-points) on 16 vCPUs, summing to 2.0 min.", "s-dftd3, D3 dispersion energies at several volumes (34 atoms): 1 s on 4 vCPUs (Intel Xeon).", "Together these used 53 vCPU-minutes."]}}